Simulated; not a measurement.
{"material": "amorphous SiO₂/largely crystalline HfO₂ with an oxide layer of 75% P and 25% Ba", "family": "dipole layers between amorphous silica and largely crystalline hafnia", "design": {"dopant": "P", "codopant": "Ba", "share": 25}, "added_cations_1e14_per_cm2": {"Ba": 1.81, "P": 5.44}, "method": "Learned potentials made this structure. NEP89 quenched the two films, and PET-MAD relaxed them, and then, with every mass set to 25 u, melted the middle of the stack at 5000 K, held it at 3200 K for 4.5 ps, cooled it to 1400 K in 9 ps and then to 100 K, and relaxed it. r²SCAN at 500 eV (PAW, Γ point, dipole correction) then relaxed it for up to 12 steps, towards 0.12 eV/Å. Atoms tagged 0 stayed where the potentials put them, and those tagged 2 moved as one body. The undoped stacks' and crystalline oxides' values were calculated beforehand in the DFT code, with the same PAW files. A threshold shift is the vacuum step of a blank, which is the same stack with a layer of HfO₂, less this stack's. In trials with P alone, no chain of bonds joined the silica to the hafnia in 3 of 16 cells. The shift of such a cell is that of two separate faces with the oxide between them, and not of a bonded gate stack.", "check_against_measurements": "This method missed its check: for six elements, differences between mean shifts were 0.32 V off, where 0.25 was allowed and predicting no change gives 0.44. That supports a large change's direction, and not its size. The other quantities are unchecked. No measured shift was compared for Ba. No measured shift was compared for P.", "limits": "There is no silicon channel, gate metal or fixed charge, and the layer was put at the interface by hand. The potentials have no explicit long-range electrostatics. PET-MAD's energies favour large dipoles more than r²SCAN's do, so it probably exaggerates differences between layers. The slab's free faces can set its gap. The melt's height is fixed by an assumed volume for each oxide, which the added thickness mostly repeats.", "note": "This is one small glass. Its step scatters from glass to glass by 0.6 to 1.2 V, depending on the layer, so only the mean of many is a prediction. A state's shares are as the DFT code divides it among the atoms, and another division would give other shares.", "zero_of_the_shifts": "The blank only adds HfO₂ to HfO₂, which should shift nothing, yet its vacuum step lies 0.26 ± 0.05 V from that of the stack with no layer, for an unknown cause. So the zero of these shifts is unsure by about that much, and those from the blank were mostly more negative than the measured ones.", "threshold_shift_of_all_cells_V": {"mean": -0.817, "standard_error": 0.097, "cells": 127, "mean_from_the_stack_with_no_layer": -0.553}, "r2SCAN": {"vacuum_step_hafnia_less_silica_eV": -0.166, "slab_gap_eV": 4.2, "highest_filled_state_shares": {"O": 0.95, "Si": 0.0, "Hf": 0.05, "P": 0.0, "Ba": 0.0}, "lowest_empty_state_shares": {"O": 0.45, "Si": 0.0, "Hf": 0.55, "P": 0.0, "Ba": 0.0}, "threshold_shift_V": -1.46, "largest_force_left_eV_per_angstrom": 0.075, "dopants": {"Ba": {"effective_coordination_number": 5.79, "oxygen_bond_angstrom": 2.734, "share_of_its_oxygens_on_Si": 0.42, "share_of_its_oxygens_on_Hf": 0.17}, "P": {"effective_coordination_number": 3.9, "oxygen_bond_angstrom": 1.537, "share_of_its_oxygens_on_Si": 0.17, "share_of_its_oxygens_on_Hf": 0.61}}, "Si_O_Si_bridges": 45, "oxygens_on_one_Si": 6, "O_O_bonds": 0}, "structure_from_the_learned_potentials": {"cell_angstrom": [10.5, 10.5, 30.0], "elements": "O Si O O O O O O O O O O O Si Si Si O O Si Si O O O O Si Si O Si Si O Si O Si O O O O Si O Si Si O O O Si O O O O O Si O O O O O O O Si O Si O Si O O Si Si Si Si O O O O Hf O O O Hf O O O Hf O O Hf O O Hf Hf O O Hf O O O O Hf O O O O Hf Hf O Hf O Hf Hf O Hf O O O Hf O O Hf O O Hf O O O Hf Hf O Hf O O O O Hf Hf O O Hf O O O O O Hf O O O P O P O O P O O P O O P O O P O Ba O O O Ba O O O", "tags": "1001100011101111001100100000111001101100011111010110100111100001110011001211212221112211222111111221212222212112122211212211211122122112211122211111111111111111111111111", "positions_angstrom": [[7.623, 6.907, 13.749], [8.002, 7.991, 5.951], [7.133, 3.147, 7.322], [7.83, 6.664, 9.421], [1.168, 5.345, 10.313], [8.863, 3.274, 5.414], [6.727, 7.056, 5.564], [1.797, 2.548, 8.401], [10.015, 6.927, 11.612], [4.147, 5.15, 12.758], [3.415, 6.564, 10.73], [3.029, 1.208, 6.487], [2.609, 8.893, 9.732], [7.656, 8.446, 13.521], [9.617, 3.147, 11.753], [3.351, 6.535, 12.358], [7.755, 9.486, 5.289], [6.931, 1.698, 5.065], [4.19, 3.784, 11.861], [4.85, 9.25, 12.328], [6.109, 5.636, 7.697], [7.339, 0.576, 7.425], [10.437, 2.587, 10.444], [2.779, 5.827, 8.302], [5.842, 5.8, 6.11], [6.678, 1.872, 8.192], [9.803, 2.257, 7.87], [6.895, 0.259, 5.866], [4.23, 8.841, 9.388], [1.794, 6.316, 12.748], [0.599, 5.759, 11.785], [10.271, 7.116, 8.082], [10.006, 3.238, 6.551], [1.899, 0.873, 13.587], [5.734, 3.267, 11.844], [5.298, 10.439, 5.869], [6.075, 5.012, 10.112], [6.787, 3.642, 10.646], [10.113, 4.796, 6.997], [2.876, 5.554, 6.703], [8.895, 7.682, 8.74], [6.928, 2.308, 9.718], [8.247, 3.949, 11.228], [8.866, 9.05, 12.587], [9.812, 8.515, 11.409], [9.232, 2.179, 12.917], [8.03, 8.326, 7.535], [3.467, 4.033, 10.415], [1.516, 6.285, 6.118], [6.407, 0.025, 16.586], [1.638, 10.032, 10.355], [4.183, 9.732, 8.034], [4.212, 0.154, 12.925], [0.881, 2.665, 5.902], [4.234, 6.1, 5.979], [9.244, 8.744, 9.905], [3.971, 7.956, 12.804], [4.901, 9.478, 10.726], [2.715, 5.389, 9.85], [3.01, 3.944, 6.509], [10.464, 6.344, 6.658], [6.355, 4.455, 5.294], [4.367, 0.51, 7.072], [10.436, 4.433, 12.404], [0.75, 0.363, 9.284], [6.28, 6.298, 9.129], [2.219, 2.569, 6.821], [7.271, 3.165, 5.709], [0.412, 1.948, 9.041], [5.204, 7.534, 9.146], [9.401, 7.14, 5.652], [5.075, 1.674, 7.975], [9.705, 3.41, 15.92], [9.198, 10.044, 24.507], [3.237, 1.441, 18.734], [0.262, 5.058, 20.869], [5.697, 8.58, 23.114], [7.664, 3.137, 19.592], [2.198, 0.803, 22.927], [2.198, 3.328, 23.116], [7.448, 0.837, 24.883], [3.659, 8.176, 19.586], [4.656, 2.518, 16.521], [6.958, 8.057, 16.804], [7.447, 7.461, 23.404], [3.946, 6.088, 24.875], [8.214, 6.521, 18.993], [2.313, 5.905, 17.296], [2.198, 10.045, 24.508], [3.949, 8.896, 24.935], [9.196, 0.797, 22.924], [6.046, 0.511, 20.82], [2.286, 3.256, 20.22], [1.363, 9.27, 15.736], [7.398, 7.225, 21.385], [4.131, 7.305, 21.289], [4.273, 3.17, 19.602], [3.948, 0.838, 24.879], [2.198, 8.578, 23.116], [7.746, 4.679, 20.931], [5.698, 6.054, 22.922], [2.188, 5.108, 20.942], [3.947, 2.213, 23.408], [9.197, 3.323, 23.119], [5.698, 4.797, 24.504], [7.444, 3.647, 24.934], [3.946, 7.464, 23.405], [9.594, 9.839, 21.219], [7.446, 8.895, 24.93], [4.712, 0.601, 17.696], [9.2, 3.876, 18.407], [0.449, 3.644, 24.934], [7.286, 2.075, 21.273], [5.698, 10.046, 24.507], [9.199, 8.574, 23.116], [0.445, 6.086, 24.884], [9.166, 6.235, 20.745], [5.863, 1.845, 19.139], [9.201, 6.047, 22.923], [2.248, 1.014, 20.565], [2.192, 6.052, 22.925], [3.948, 3.647, 24.933], [2.514, 6.221, 19.331], [6.825, 6.2, 17.719], [0.447, 7.458, 23.409], [3.195, 4.592, 15.732], [5.947, 5.922, 20.744], [8.45, 5.409, 16.584], [0.448, 8.894, 24.935], [7.447, 6.088, 24.875], [4.344, 4.619, 20.981], [2.197, 4.796, 24.507], [7.446, 2.21, 23.409], [5.038, 9.831, 19.304], [4.134, 1.721, 21.241], [0.448, 2.209, 23.408], [5.697, 3.33, 23.113], [10.416, 7.88, 21.241], [7.644, 9.922, 21.028], [2.541, 9.611, 20.351], [5.7, 0.804, 22.926], [9.198, 4.795, 24.507], [0.445, 0.835, 24.879], [7.901, 9.382, 14.902], [3.703, 9.664, 16.658], [9.594, 4.433, 17.022], [8.756, 9.889, 17.061], [2.966, 1.042, 12.606], [5.666, 4.848, 16.32], [5.364, 6.936, 18.981], [4.37, 4.024, 16.53], [8.394, 1.262, 18.777], [6.191, 4.432, 19.004], [2.518, 8.669, 16.435], [0.11, 0.975, 17.55], [3.416, 2.531, 12.574], [9.462, 0.332, 18.225], [0.44, 5.248, 17.186], [2.242, 8.091, 17.894], [7.424, 9.431, 16.383], [6.307, 9.121, 12.92], [7.738, 4.477, 14.192], [0.71, 9.333, 11.473], [2.959, 7.277, 15.846], [0.338, 1.031, 21.117], [10.292, 0.844, 14.926], [9.832, 9.744, 19.233], [3.754, 4.399, 17.968], [2.556, 0.676, 11.135]]}, "structure_after_r2SCAN": {"cell_angstrom": [10.5, 10.5, 30.0], "elements": "O Si O O O O O O O O O O O Si Si Si O O Si Si O O O O Si Si O Si Si O Si O Si O O O O Si O Si Si O O O Si O O O O O Si O O O O O O O Si O Si O Si O O Si Si Si Si O O O O Hf O O O Hf O O O Hf O O Hf O O Hf Hf O O Hf O O O O Hf O O O O Hf Hf O Hf O Hf Hf O Hf O O O Hf O O Hf O O Hf O O O Hf Hf O Hf O O O O Hf Hf O O Hf O O O O O Hf O O O P O P O O P O O P O O P O O P O Ba O O O Ba O O O", "tags": "1001100011101111001100100000111001101100011111010110100111100001110011001211212221112211222111111221212222212112122211212211211122122112211122211111111111111111111111111", "positions_angstrom": [[7.478, 6.882, 13.636], [8.002, 7.991, 5.951], [7.133, 3.147, 7.322], [7.836, 6.65, 9.404], [1.176, 5.335, 10.311], [8.863, 3.274, 5.414], [6.727, 7.056, 5.564], [1.797, 2.548, 8.401], [10.017, 6.91, 11.598], [4.134, 5.121, 12.746], [3.419, 6.561, 10.733], [3.029, 1.208, 6.487], [2.577, 8.879, 9.698], [7.585, 8.429, 13.492], [9.603, 3.134, 11.756], [3.349, 6.517, 12.365], [7.755, 9.486, 5.289], [6.931, 1.698, 5.065], [4.181, 3.763, 11.842], [4.808, 9.254, 12.339], [6.109, 5.636, 7.697], [7.339, 0.576, 7.425], [10.429, 2.562, 10.448], [2.779, 5.827, 8.302], [5.842, 5.8, 6.11], [6.678, 1.872, 8.192], [9.803, 2.257, 7.87], [6.895, 0.259, 5.866], [4.206, 8.832, 9.389], [1.79, 6.304, 12.739], [0.596, 5.74, 11.784], [10.271, 7.116, 8.082], [10.006, 3.238, 6.551], [1.784, 0.917, 13.512], [5.73, 3.258, 11.826], [5.298, 10.439, 5.869], [6.077, 5.011, 10.107], [6.79, 3.643, 10.641], [10.113, 4.796, 6.997], [2.876, 5.554, 6.703], [8.895, 7.682, 8.74], [6.93, 2.306, 9.713], [8.252, 3.954, 11.204], [8.833, 9.014, 12.589], [9.793, 8.497, 11.417], [9.167, 2.176, 12.91], [8.03, 8.326, 7.535], [3.48, 4.027, 10.388], [1.516, 6.285, 6.118], [6.3, -0.081, 16.568], [1.608, 10.017, 10.329], [4.183, 9.732, 8.034], [4.107, 0.124, 12.941], [0.881, 2.665, 5.902], [4.234, 6.1, 5.979], [9.224, 8.739, 9.91], [3.98, 7.93, 12.817], [4.846, 9.474, 10.734], [2.72, 5.388, 9.852], [3.01, 3.944, 6.509], [10.464, 6.344, 6.658], [6.355, 4.455, 5.294], [4.367, 0.51, 7.072], [10.442, 4.409, 12.395], [0.731, 0.349, 9.246], [6.28, 6.298, 9.132], [2.219, 2.569, 6.821], [7.271, 3.165, 5.709], [0.41, 1.942, 9.043], [5.205, 7.538, 9.144], [9.401, 7.14, 5.652], [5.075, 1.674, 7.975], [9.534, 3.325, 15.876], [9.042, 9.867, 24.507], [3.104, 1.307, 18.718], [0.108, 4.906, 20.875], [5.541, 8.404, 23.114], [7.501, 2.999, 19.585], [2.042, 0.627, 22.927], [2.042, 3.152, 23.115], [7.292, 0.661, 24.883], [3.504, 8.028, 19.58], [4.516, 2.411, 16.537], [6.871, 7.962, 16.799], [7.291, 7.285, 23.404], [3.79, 5.912, 24.875], [8.055, 6.376, 18.983], [2.154, 5.782, 17.286], [2.042, 9.869, 24.508], [3.793, 8.72, 24.935], [9.04, 0.621, 22.924], [5.892, 0.366, 20.83], [2.129, 3.12, 20.194], [1.269, 9.187, 15.719], [7.238, 7.062, 21.381], [3.965, 7.153, 21.276], [4.116, 3.034, 19.587], [3.792, 0.661, 24.878], [2.042, 8.402, 23.116], [7.59, 4.53, 20.916], [5.542, 5.878, 22.922], [2.031, 4.958, 20.94], [3.792, 2.037, 23.408], [9.042, 3.147, 23.119], [5.542, 4.621, 24.504], [7.289, 3.471, 24.934], [3.79, 7.288, 23.405], [9.432, 9.686, 21.232], [7.291, 8.719, 24.93], [4.585, 0.459, 17.711], [9.005, 3.763, 18.353], [0.293, 3.468, 24.934], [7.124, 1.925, 21.261], [5.543, 9.87, 24.507], [9.043, 8.398, 23.116], [0.289, 5.909, 24.884], [9.012, 6.08, 20.745], [5.718, 1.71, 19.129], [9.045, 5.871, 22.923], [2.094, 0.882, 20.557], [2.036, 5.876, 22.925], [3.792, 3.471, 24.933], [2.344, 6.079, 19.318], [6.67, 6.096, 17.717], [0.291, 7.282, 23.409], [3.038, 4.45, 15.712], [5.786, 5.776, 20.743], [8.305, 5.333, 16.541], [0.292, 8.718, 24.935], [7.291, 5.912, 24.875], [4.179, 4.467, 20.978], [2.041, 4.62, 24.507], [7.29, 2.034, 23.409], [4.901, 9.694, 19.297], [3.982, 1.574, 21.23], [0.292, 2.033, 23.408], [5.542, 3.154, 23.113], [10.246, 7.727, 21.226], [7.488, 9.769, 21.03], [2.414, 9.484, 20.337], [5.544, 0.628, 22.926], [9.042, 4.619, 24.507], [0.29, 0.659, 24.879], [7.835, 9.292, 14.907], [3.598, 9.505, 16.666], [9.424, 4.338, 16.99], [8.663, 9.804, 17.054], [2.893, 1.036, 12.572], [5.503, 4.745, 16.302], [5.208, 6.819, 18.969], [4.217, 3.911, 16.522], [8.261, 1.138, 18.784], [6.031, 4.308, 18.997], [2.397, 8.539, 16.422], [0.007, 0.88, 17.61], [3.406, 2.503, 12.529], [9.347, 0.222, 18.249], [0.28, 5.13, 17.168], [2.092, 7.948, 17.869], [7.332, 9.337, 16.382], [6.28, 9.202, 12.898], [7.626, 4.435, 14.165], [0.688, 9.325, 11.456], [2.816, 7.149, 15.819], [0.192, 0.88, 21.13], [10.231, 0.811, 14.98], [9.692, 9.62, 19.244], [3.598, 4.296, 17.955], [2.534, 0.667, 11.09]]}, "run_times": ["melt and quench of 2 cells with the learned potential PET-MAD, 64 runs (169 atoms): 2,009 to 7,471 s each on 4 vCPUs (AMD EPYC, Intel Xeon).", "r²SCAN relaxation, 128 runs (169 atoms): 152 to 1,384 s each on 16 vCPUs (AMD EPYC, Intel Xeon).", "HSE06 single point, 4 runs (169 atoms): 619 to 763 s each on 16 vCPUs (AMD EPYC)."]}